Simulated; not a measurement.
{"formula": "Ce2SnO2", "space_group": "I4/mmm", "property": "altermagnetism and spin splitting", "method": {"name": "r²SCAN", "program": "dft", "known_error": "Its classing of a given order agreed with a second analysis for all 137 antiferromagnets in our tests, so it is as sure as the calculated order and structure."}, "notes": ["These values belong to the calculated collinear order, which may well not be the real one, and another order would have others.", "In the calculated order, spins are opposed in all of the Ce–Ce pairs at 3.71 Å and in none at 3.96 Å. The real crystal's pattern can be another.", "The values leave out spin–orbit coupling.", "The remaining notes are on the crystal's structure and ground state.", "r²SCAN leaves the 4f electron of trivalent Ce at the Fermi level, which can make an insulator a metal. A partly filled 4f shell has several states in r²SCAN, and a calculation can end in one that is up to 0.1 eV per atom above the lowest.", "Without a U, r²SCAN can turn an insulating oxide or halide with moments into a metal.", "r²SCAN can give a metal moments that are too large, or that the real one lacks, and can choose the wrong order."], "structure": {"cell": {"a": 3.964, "c": 13.681}, "sites": [["Ce", "4e", 0, 0, 0.3387], ["Sn", "2a", 0, 0, 0], ["O", "4d", 0, 0.5, 0.25]], "relaxed_in": "r²SCAN", "starting_structure": "a calculated one, made by putting other elements into a structure from the Materials Project or the Crystallography Open Database and relaxing it with the learned potential PET-OMat"}, "values": {"is_altermagnet": false, "largest_spin_moment_within_a_sphere_μB": 0.71}, "ground_state": {"method": "r²SCAN", "program": "dft", "energy_above_hull_meV_per_atom": 0, "magnetic_order": "antiferromagnetic"}, "notes_on_the_results": {"notes": ["It isn't an altermagnet, since an inversion takes one spin's atoms to the other's, which makes the two spins' bands the same at every k-point. None of the orders that were searched is one."]}}